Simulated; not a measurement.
{"formula": "Mn3Se2S4", "space_group": "P3m1", "property": "Bader charges", "method": {"name": "r²SCAN+rVV10, with Bader's analysis of the density", "program": "our DFT code", "known_error": "In our tests on over 100 crystals, our DFT code's and VASP's mean charges of an element differed by 0.01 e in the median, and by about 0.3 e at most, in perchlorates, where our DFT code's match a calculation with all the electrons."}, "notes": ["Sites are numbered by element in the order of the structure's list, and are given only where an element's atoms differ by 0.05 e or more.", "A Bader charge is not an oxidation state: in a salt it's usually smaller, and in an alloy it also counts how the atoms share the space.", "Our own script averages the atoms' charges, and gives any maximum of the density on a bond between two like atoms of a non-metal or metalloid to those atoms.", "Electrons between the atoms, as in an electride, count as an atom's unless the density has a maximum there.", "The remaining notes are on the crystal's structure and ground state.", "r²SCAN+rVV10 can give a metal moments that are too large, or that the real one lacks, and can choose the wrong order.", "r²SCAN's large moments on Mn made several metals' volumes over 5% too large in our tests."], "caution": "The crystal's structure or ground state is in some doubt; see the notes after the results.", "structure": {"cell": {"a": 3.423, "c": 16.996}, "sites": [["Mn", "1a", 0, 0, 0], ["Mn", "1a", 0, 0, 0.3194], ["Mn", "1a", 0, 0, 0.6612], ["Se", "1b", "1/3", "2/3", 0.575], ["Se", "1b", "1/3", "2/3", 0.9137], ["S", "1b", "1/3", "2/3", 0.2441], ["S", "1c", "2/3", "1/3", 0.0739], ["S", "1c", "2/3", "1/3", 0.395], ["S", "1c", "2/3", "1/3", 0.7353]], "relaxed_in": "r²SCAN+rVV10", "starting_structure": "a calculated one, made by putting other elements into a structure from the Materials Project or the Crystallography Open Database and relaxing it with the learned potential PET-OMat"}, "values": {"mean_charges_e": {"Mn": 1.28, "Se": -0.51, "S": -0.7}, "charges_of_unlike_sites_e": {"Mn1": 1.24, "Mn2": 1.35, "Mn3": 1.24, "S1": -0.67, "S2": -0.71, "S3": -0.7, "S4": -0.73}, "mean_basin_volumes_Å3": {"Mn": 9.3, "Se": 25.5, "S": 23.4}}, "ground_state": {"method": "r²SCAN+rVV10", "program": "our DFT code", "energy_above_hull_meV_per_atom": 7, "magnetic_order": "ferromagnetic", "kind_of_order_is_decided_in_this_method": false}, "notes_on_the_results": {"notes": ["The remaining notes are on the crystal's structure and ground state.", "The crystal's relaxation moved far from the starting structure.", "The magnetic order is undecided, since the lowest states are too close to rank with confidence.", "The ground state's bands, in r²SCAN+rVV10, touch or overlap only slightly, and that functional can close a real gap."]}, "run_times": {"this_property": ["Our DFT code, r²SCAN+rVV10 single point with Bader charges (9 atoms, 1,024 k-points, spin-polarised): 61 s on 16 vCPUs (AMD EPYC)."]}}